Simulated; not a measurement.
{"title": "On α-AlF₃(01-12) with one added AlF₃ unit, TiCl₄ hands one Cl to one Al atom that has 2 already, and leaves with one of the surface's halogen atoms", "sort": "barrier of a ligand exchange", "process": "A model of a step in thermal atomic layer etching. Materials and reagents are varied systematically, so this pair needn't be a known or workable etch.", "equation": "F* + TiCl₄ → Cl* + TiFCl₃", "notation": "A star marks what is bound to the surface. Each gas is the one written molecule, though some would condense or form dimers, as those of Al and Ga do strongly.", "surface": "α-AlF₃(01-12) with one added AlF₃ unit. The reacting atom is the added Al. Before any exchange it has 5 F as neighbours, of which 1 F is terminal. Only paths that hand the ligand to that atom were searched. It already carries 2 Cl in place of as many of the surface's F, in the lowest form that a search with the potential and DFT's relaxations found. A deeper search found a form 0.08 eV lower in r²SCAN+rVV10, from which no path was sought. That state may be metastable, since the learned potential met a form 0.30 eV below its own lowest, in which a ligand was no longer bonded to the reacting atom, and which DFT didn't calculate.", "series": [{"series": "On fluorides and fluorinated surfaces, TiCl₄ hands one Cl to a metal atom that has 2 already, and leaves with one of the surface's halogen atoms", "what_changes": "the surface", "here": "α-AlF₃(01-12) with one added AlF₃ unit"}, {"series": "On surfaces of AlF₃, TiCl₄ hands one Cl to a metal atom that has 2 already, and leaves with one of the surface's halogen atoms", "what_changes": "the face or the site", "here": "α-AlF₃(01-12) with one added AlF₃ unit"}, {"series": "On α-AlF₃(01-12) with one added AlF₃ unit, a reagent hands one Cl to one Al atom that has 2 already, and leaves with one of the surface's halogen atoms", "what_changes": "the reagent", "here": "TiCl₄"}, {"series": "On α-AlF₃(01-12) with one added AlF₃ unit, TiCl₄ hands one Cl after another to one Al atom", "what_changes": "the number that the atom has already", "here": 2}], "method": {"slab": "The slab was cut from the crystal, at r²SCAN+rVV10's lattice, as a stoichiometric and nonpolar one whose ending the learned potential PET-MAD chose. Both its sides were relaxed in r²SCAN+rVV10 before its lowest atoms were held. One formula unit was then put on top, in the lowest place that the potential found, as a model of a rough surface. For this record DFT relaxed all but the 56 held atoms of the slab's 196 (Al₄₉Cl₂F₁₄₅), in a periodic cell of 13.87 by 13.87 Å at 88° (1.92 nm²) that is 30 Å high.", "dft": "Plane-wave PAW DFT, with a cutoff of 570 eV (around which the plane waves fade out), the Γ point alone, Gaussian smearing of 0.02 eV and a dipole correction. Each gas is one molecule in a box, at the same cutoff. Structures were converged on r²SCAN+rVV10's own forces, to 0.03 eV/Å unless a doubt says otherwise, by our optimiser, in which a learned potential only chooses the next point. Each energy is then a single point with a search for lower electronic states, magnetic ones included. The values in HSE06-D3(BJ), rev-vdW-DF2, RPBE and ωB97M-V are such single points on r²SCAN+rVV10's structures, and not those methods' own minima or saddles. RPBE has no dispersion term, so can put a state that dispersion binds, as it does a large adsorbed molecule, far too high.", "search": "Paths were searched with the potential PET-MAD (PET-MAD-S 1.6, learned from r²SCAN without spin), with D3(BJ) added. From 64 choices of reacting atoms it relaxed 198 poses with the bonds half made, tried to climb from 23 of them to saddles, and drove the bonds from 20 other starts, and found 13 paths, repeats included. The choices were of these sorts: Ti goes to a bridging F of the same Al atom; Ti goes to a bridging F that isn't bonded to that Al atom. 5 of the lowest paths were then tried in DFT. The record gives one that runs downhill from the gas if there is one, and otherwise the lowest, preferring those without side reactions. Each saddle has a negative curvature in DFT, and was followed down on both sides. A lower path, or another reaction altogether, may exist. Any barrier between the gas and the path's start wasn't searched for in DFT. Where a path's products lie above its saddle, it was ranked mostly by their energy in the potential.", "zero_point_terms": "They are harmonic, from the vibrations of 17 atoms at and around the reacting bonds, with all the others held.", "warnings": "The optimiser's points go through the program's interface for dynamics, which can warn of a trajectory's energy whenever the search jumps to an unrelated structure. A real change of electronic state at a given structure shows against its single point, and is then listed as a doubt."}, "known_errors": ["This sort missed our check against the temperatures at which chlorosilanes begin to exchange Cl for F on fluoride powders, which tests only an order. Over 14 cases, the path's highest point over the free reagent in r²SCAN+rVV10 put 16 of 22 like pairs (73%) in the measured order, where the mark was 75% and chance gives 50%. No other reagent or sort of surface was tested. Si(CH₃)₄, which doesn't react, lay above SiCl₄ on 5 of the 5 fluorides that have both values, where the mark was 5 of 6. No single step's measured barrier was found.", "A search with twice the effort and another seed led DFT to a highest saddle or a product over 0.1 eV lower in 8 of 28 repeated cases (by up to 1.19 eV), and to another sort of outcome in 3. On bare oxides alone, it found a lower one in 4 of 7. A finer k-mesh changed 14 cases' energies by 0.003 eV on average (0.4% of their mean size), and by at most 0.01.", "Molecules and crystals passed our check of the changes between like cases, against measured or tabulated enthalpies, which include the vibrations that these energies lack. r²SCAN+rVV10's mean errors, with their shares of the enthalpies' mean size, were 0.17 eV (5%) for 19 sublimations of halides, 0.10 eV (9%) for 13 gaseous dimers and adducts, 0.31 eV (33%) for 9 gas reactions that each exchange two to four F for Cl (half of it from InF₃ alone) and 0.33 eV (35%) for 4 reactions that form gaseous acetylacetonates. In the first two groups its values mostly lie above the enthalpies. On r²SCAN+rVV10's structures the four shares were 4, 8, 50 and 52% in HSE06-D3(BJ); 11, 10, 39 and 46% in rev-vdW-DF2; 43, 42, 41 and 53% in RPBE; 4, 5, 35 and 24% in ωB97M-V.", "Energies are electronic ones, extrapolated to no smearing, with no zero-point, thermal or entropy terms and no spin–orbit coupling. They hold for this slab and coverage, and the slab's size wasn't varied for this case.", "No deeper bound state was searched for in this case."], "doubts": ["Some of these results are doubtful; see the notes after them."], "reacting_bonds": {"site_and_mechanism": "Ti goes to a bridging F of the same Al atom", "bonds_to_form": ["Cl201–Al192", "Ti197–F182"], "bonds_to_break": ["Ti197–Cl201"], "bonds_free_to_break_or_stay": ["F182–Al45", "F182–Al192"]}, "outcome": "Three saddles were found on the path. The step's largest rise is from the adsorbed complex to the products apart.", "values": [{"quantity": "barrier", "definition": "The energy of saddle 1 less that of the adsorbed complex. It's the path's largest rise from a minimum to a later saddle. The path itself starts 0.20 eV above the latter, and no barrier between those two was calculated. Each method takes its own largest such value, among the sound states that it calculated, so in HSE06-D3(BJ), rev-vdW-DF2, RPBE and ωB97M-V it's from the adsorbed complex to saddle 2.", "eV": {"r²SCAN+rVV10": 0.87, "HSE06-D3(BJ)": 0.82, "rev-vdW-DF2": 0.71, "RPBE": 0.54, "ωB97M-V": 0.84}, "agreement": "The slab's 4 methods with dispersion span 0.16 eV, or 18% of r²SCAN+rVV10's value.", "zero_point_term_to_add_eV": {"r²SCAN+rVV10": -0.01}}, {"quantity": "saddle's energy from the gas", "definition": "The energy of saddle 1 less that of the reactants apart. It's negative where the saddle lies below the gas's level. Each method takes its own largest such value, among the sound states that it calculated, so in HSE06-D3(BJ), rev-vdW-DF2, RPBE and ωB97M-V it's from the reactants apart to saddle 2.", "eV": {"r²SCAN+rVV10": -0.81, "HSE06-D3(BJ)": -0.76, "rev-vdW-DF2": -0.58, "RPBE": 0.57, "ωB97M-V": -0.79}, "agreement": "The slab's 4 methods with dispersion agree on the sign, and span 0.23 eV, or 28% of r²SCAN+rVV10's value. RPBE, without dispersion, has the opposite sign to r²SCAN+rVV10.", "zero_point_term_to_add_eV": {"r²SCAN+rVV10": 0.03}}, {"quantity": "reverse barrier, with further reactions", "definition": "The energy of saddle 1 less that of the path's end. It's the largest such rise on the way back from the path's end. Each method takes its own largest such value, among the sound states that it calculated, so in HSE06-D3(BJ), rev-vdW-DF2, RPBE and ωB97M-V it's from the path's end to saddle 2. It isn't that of the equation as written, since other bonds have changed too (in the path's end, Al192–Cl196 parted).", "eV": {"r²SCAN+rVV10": 0.42, "HSE06-D3(BJ)": 0.45, "rev-vdW-DF2": 0.38, "RPBE": 0.42, "ωB97M-V": 0.42}, "agreement": "The slab's 4 methods with dispersion span 0.07 eV, or 17% of r²SCAN+rVV10's value.", "zero_point_term_to_add_eV": {"r²SCAN+rVV10": 0.0}}, {"quantity": "largest rise, with further reactions", "definition": "Each method's own largest rise from one state to a later one, between the reactants and the products, among the states that it calculated. In r²SCAN+rVV10 it's from the adsorbed complex to the products apart. It isn't that of the equation as written, since other bonds have changed too (in the surface after the step, Al192–Cl196 parted).", "eV": {"r²SCAN+rVV10": 2.61, "HSE06-D3(BJ)": 2.43, "rev-vdW-DF2": 2.08, "RPBE": 0.6, "ωB97M-V": 2.45}, "agreement": "The slab's 4 methods with dispersion span 0.53 eV, or 20% of r²SCAN+rVV10's value.", "zero_point_term_to_add_eV": {"r²SCAN+rVV10": -0.06}}, {"quantity": "adsorption energy", "definition": "The energy of the adsorbed complex less that of the reactants apart. It's negative where the gas binds. That state is a chemically bound adduct, with Ti197–F181 formed. Only places near the reacting sites were searched.", "eV": {"r²SCAN+rVV10": -1.68, "HSE06-D3(BJ)": -1.59, "rev-vdW-DF2": -1.29, "RPBE": 0.03, "ωB97M-V": -1.63}, "agreement": "The slab's 4 methods with dispersion agree on the sign, and span 0.39 eV, or 23% of r²SCAN+rVV10's value.", "zero_point_term_to_add_eV": {"r²SCAN+rVV10": 0.04}}, {"quantity": "reaction energy, with further reactions", "definition": "The energy of the products apart less that of the reactants apart. It's negative where the step releases energy. The surface after was relaxed from this path's end, and may not be in its lowest form. It isn't that of the equation as written, since other bonds have changed too (in the surface after the step, Al192–Cl196 parted).", "eV": {"r²SCAN+rVV10": 0.93, "HSE06-D3(BJ)": 0.84, "rev-vdW-DF2": 0.79, "RPBE": 0.6, "ωB97M-V": 0.82}, "agreement": "The slab's 4 methods with dispersion agree on the sign, and span 0.14 eV, or 15% of r²SCAN+rVV10's value. RPBE, without dispersion, has the same sign as r²SCAN+rVV10.", "zero_point_term_to_add_eV": {"r²SCAN+rVV10": -0.02}}, {"quantity": "reaction energy before anything leaves, with further reactions", "definition": "The energy of the path's end less that of the reactants apart. It isn't that of the equation as written, since other bonds have changed too (in the path's end, Al192–Cl196 parted).", "eV": {"r²SCAN+rVV10": -1.23, "HSE06-D3(BJ)": -1.21, "rev-vdW-DF2": -0.96, "RPBE": 0.15, "ωB97M-V": -1.21}, "agreement": "The slab's 4 methods with dispersion agree on the sign, and span 0.27 eV, or 22% of r²SCAN+rVV10's value. RPBE, without dispersion, has the opposite sign to r²SCAN+rVV10.", "zero_point_term_to_add_eV": {"r²SCAN+rVV10": 0.02}}, {"quantity": "desorption energy of what leaves, with further reactions", "definition": "The energy of the products apart less that of the path's end. It includes the surface's relaxation afterwards, and no barrier to it was searched for. It isn't that of the equation as written, since other bonds have changed too (in the surface after the step, Al192–Cl196 parted; in the path's end, Al192–Cl196 parted).", "eV": {"r²SCAN+rVV10": 2.16, "HSE06-D3(BJ)": 2.05, "rev-vdW-DF2": 1.76, "RPBE": 0.45, "ωB97M-V": 2.03}, "agreement": "The slab's 4 methods with dispersion agree on the sign, and span 0.40 eV, or 19% of r²SCAN+rVV10's value. RPBE, without dispersion, has the same sign as r²SCAN+rVV10.", "zero_point_term_to_add_eV": {"r²SCAN+rVV10": -0.04}}, {"quantity": "reaction energy once the surface has settled", "definition": "The same equation's energy, with the surface after in the lowest form that a separate search found for the ligand on that atom. It was relaxed by DFT, at a cutoff of 570 eV throughout, and no path to it was calculated. This record's doubts don't cover that form. It counts from the lower form of the starting surface, and not from the path's own. In that form the metal atom has moved by 4.8 Å, and the value includes that.", "eV": {"r²SCAN+rVV10": 0.31, "rev-vdW-DF2": 0.28, "RPBE": 0.3, "HSE06-D3(BJ)": 0.23, "ωB97M-V": 0.24}, "agreement": "The slab's 4 methods with dispersion agree on the sign, and span 0.08 eV, or 26% of r²SCAN+rVV10's value. RPBE, without dispersion, has the same sign as r²SCAN+rVV10."}], "rate_constants": {"about": "log₁₀ of rates in s⁻¹ over one saddle at one site, by harmonic transition-state theory. Each takes its method's energies, and r²SCAN+rVV10's quantum vibrations of the atoms that the zero-point terms cover, with those under 50 cm⁻¹ raised to that. The spread is that of the methods with dispersion. It isn't the whole error, since tunnelling, other paths, anharmonic motion and the other atoms' entropy are left out. None is given where a barrier is too low for the theory, or from a molecule that the method binds by under 3kT. They haven't been checked against measurements, and aren't rates of growth or etching.", "tables": [{"of": "From the adsorbed complex over saddle 1. The molecule can desorb instead, so this doesn't rank gases by how readily they react. The products lie above this saddle, so the whole step can be far slower.", "rates": [{"celsius": 150, "log10_per_second": {"r²SCAN+rVV10": 2.9, "HSE06-D3(BJ)": 3.8, "rev-vdW-DF2": 4.9, "RPBE": null, "ωB97M-V": 3.4}, "spread_in_decades": 2.0}, {"celsius": 250, "log10_per_second": {"r²SCAN+rVV10": 4.9, "HSE06-D3(BJ)": 5.6, "rev-vdW-DF2": 6.5, "RPBE": null, "ωB97M-V": 5.3}, "spread_in_decades": 1.6}, {"celsius": 350, "log10_per_second": {"r²SCAN+rVV10": 6.2, "HSE06-D3(BJ)": 6.8, "rev-vdW-DF2": 7.6, "RPBE": null, "ωB97M-V": 6.6}, "spread_in_decades": 1.4}]}]}, "notes": ["The bond Ti197–F182 is already made at the path's start, so the reagent is chemically bound there, and any barrier to that bond's forming is unknown."], "states": {"about": "All of these are r²SCAN+rVV10's, unless a key names another method. An atom's number is its place in the cell, and a bonded neighbour is any atom within about 1.3 times the sum of the covalent radii, which at a saddle can be a mere contact. Energies count from the surface before the step, with any arriving gas far away. An imaginary wavenumber is from DFT's curvature along a direction that the optimiser's model gave, so its size is a lower limit. A slab's gap and edges are those of the whole thin slab at its k-points, surface states and underside included, so they aren't the material's own. Where a molecule has no bound empty level, its LUMO is a state of its box. The dipole is the whole cell's, and is positive where its positive end is on top.", "in_order": [{"state": "the surface before the step", "is": "a minimum", "lengths_Å": {"F182–Al45": 1.82, "F182–Al192": 1.86}, "bonded_neighbours_Å": {"Al45": "F169 1.76, F173 1.77, F168 1.81, F182 1.82, F174 1.83, F100 1.83", "F182": "Al45 1.82, Al192 1.86", "Al192": "F194 1.83, F193 1.84, F182 1.86, Cl195 2.07, Cl196 2.35"}, "bader_charges_e": {"Al45": 2.66, "F182": -0.9, "Al192": 2.57}, "gap_eV": {"r²SCAN+rVV10": 5.53, "HSE06-D3(BJ)": 6.47}, "band_edges_from_the_vacuum_eV": {"r²SCAN+rVV10": {"highest_filled": -8.73, "lowest_empty": -3.2}, "HSE06-D3(BJ)": {"highest_filled": -9.41, "lowest_empty": -2.94}}, "dipole_e_Å": 0.26}, {"state": "the arriving gas", "is": "a molecule of TiCl₄", "lengths_Å": {"Ti197–Cl201": 2.17}, "bonded_neighbours_Å": {"Ti197": "Cl198 2.17, Cl201 2.17, Cl200 2.17, Cl199 2.17", "Cl201": "Ti197 2.17"}, "bader_charges_e": {"Ti197": 2.03, "Cl201": -0.51}, "homo_lumo_gap_eV": {"r²SCAN+rVV10": 4.07, "HSE06-D3(BJ)": 5.11}}, {"state": "the adsorbed complex", "is": "a minimum off the path, the lowest that was found with the gas whole, which may lie at another site", "energy_eV": -1.68, "lengths_Å": {"Ti197–Cl201": 2.37, "Ti197–F181": 1.99, "Cl198–Al42": 2.46}, "bonded_neighbours_Å": {"Al42": "F163 1.78, F166 1.78, F165 1.80, F167 1.81, F164 1.81, Cl198 2.46", "F181": "Al46 1.76, Ti197 1.99", "Ti197": "F181 1.99, Cl199 2.15, Cl200 2.16, Cl198 2.36, Cl201 2.37", "Cl198": "Ti197 2.36, Al42 2.46", "Cl201": "Ti197 2.37, Al44 2.50"}, "bader_charges_e": {"Al42": 2.65, "F181": -0.82, "Ti197": 2.11, "Cl198": -0.62, "Cl201": -0.64, "sum over the atoms from the gas": 0.03}, "gap_eV": {"r²SCAN+rVV10": 2.77, "HSE06-D3(BJ)": 3.9}, "dipole_e_Å": 0.86, "other_bonds_since_the_reactants": "Al42–Cl198, Al44–Cl201 and F181–Ti197 formed"}, {"state": "the path's start", "is": "a minimum", "energy_eV": -1.48, "lengths_Å": {"Cl201–Al192": 5.19, "Ti197–F182": 1.99, "Ti197–Cl201": 2.14, "F182–Al45": 1.76, "F182–Al192": 4.81}, "other_bonds_since_the_reactants": "Al16–Cl198 and Al44–Cl199 formed, and Al47–Cl196 parted"}, {"state": "saddle 1", "is": "a saddle", "energy_eV": -0.81, "lengths_Å": {"Cl201–Al192": 3.05, "Ti197–F182": 2.01, "Ti197–Cl201": 2.23, "F182–Al45": 1.75, "F182–Al192": 3.86}, "angles_deg": {"Ti197–Cl201–Al192": 123, "F182–Al192–Cl201": 47, "Cl201–Ti197–F182": 84, "Al45–F182–Ti197": 161, "Al192–F182–Ti197": 100}, "imaginary_wavenumber_per_cm": 24, "bonded_neighbours_Å": {"Al45": "F182 1.75, F173 1.77, F100 1.78, F169 1.79, F168 1.80, F174 1.82", "F182": "Al45 1.75, Ti197 2.01", "Al192": "F193 1.76, F194 1.77, Cl195 2.06, Cl196 2.20", "Ti197": "F182 2.01, Cl200 2.17, Cl199 2.17, Cl201 2.23, Cl198 2.39", "Cl201": "Ti197 2.23"}, "bader_charges_e": {"Al45": 2.66, "F182": -0.84, "Al192": 2.54, "Ti197": 2.11, "Cl201": -0.53}, "gap_eV": {"r²SCAN+rVV10": 3.28, "HSE06-D3(BJ)": 4.37}, "dipole_e_Å": 0.58, "other_bonds_since_the_reactants": "Al16–Cl198 formed"}, {"state": "intermediate 1", "is": "a minimum", "energy_eV": -1.0, "lengths_Å": {"Cl201–Al192": 2.4, "Ti197–F182": 1.99, "Ti197–Cl201": 2.4, "F182–Al45": 1.75, "F182–Al192": 3.73}, "other_bonds_since_the_reactants": "Al16–Cl198 and Cl196–Ti197 formed, and Al47–Cl196 parted"}, {"state": "saddle 2", "is": "a saddle", "energy_eV": -0.81, "lengths_Å": {"Cl201–Al192": 2.23, "Ti197–F182": 1.97, "Ti197–Cl201": 2.49, "F182–Al45": 1.77, "F182–Al192": 3.89}, "angles_deg": {"Ti197–Cl201–Al192": 119, "F182–Al192–Cl201": 47, "Cl201–Ti197–F182": 80, "Al45–F182–Ti197": 149, "Al192–F182–Ti197": 81}, "imaginary_wavenumber_per_cm": 87, "bonded_neighbours_Å": {"Al45": "F169 1.76, F182 1.77, F168 1.78, F173 1.79, F100 1.80, F174 1.81", "F182": "Al45 1.77, Ti197 1.97", "Al192": "F193 1.76, F194 1.77, Cl195 2.07, Cl201 2.23", "Ti197": "F182 1.97, Cl199 2.16, Cl200 2.16, Cl198 2.30, Cl201 2.49", "Cl201": "Al192 2.23, Ti197 2.49"}, "bader_charges_e": {"Al45": 2.66, "F182": -0.82, "Al192": 2.55, "Ti197": 2.12, "Cl201": -0.73}, "gap_eV": {"r²SCAN+rVV10": 2.68, "HSE06-D3(BJ)": 3.79}, "dipole_e_Å": 0.8, "other_bonds_since_the_reactants": "Al16–Cl198 formed, and Al192–Cl196 parted"}, {"state": "intermediate 2", "is": "a minimum", "energy_eV": -1.13, "lengths_Å": {"Cl201–Al192": 2.13, "Ti197–F182": 2.0, "Ti197–Cl201": 2.84, "F182–Al45": 1.77, "F182–Al192": 4.17}, "other_bonds_since_the_reactants": "Al16–Cl198 and Cl196–Ti197 formed, and Al192–Cl196 parted"}, {"state": "saddle 3", "is": "a saddle", "energy_eV": -1.12, "lengths_Å": {"Cl201–Al192": 2.11, "Ti197–F182": 2.0, "Ti197–Cl201": 3.17, "F182–Al45": 1.77, "F182–Al192": 4.31}, "angles_deg": {"Ti197–Cl201–Al192": 126, "F182–Al192–Cl201": 52, "Cl201–Ti197–F182": 80, "Al45–F182–Ti197": 144, "Al192–F182–Ti197": 89}, "imaginary_wavenumber_per_cm": 30, "bonded_neighbours_Å": {"Al45": "F169 1.77, F182 1.77, F173 1.79, F168 1.80, F100 1.81, F174 1.82", "F182": "Al45 1.77, Ti197 2.00", "Al192": "F194 1.74, F193 1.76, Cl195 2.07, Cl201 2.11", "Ti197": "F182 2.00, Cl200 2.17, Cl199 2.17, Cl198 2.28, Cl196 2.52", "Cl201": "Al192 2.11"}, "bader_charges_e": {"Al45": 2.66, "F182": -0.82, "Al192": 2.55, "Ti197": 2.12, "Cl201": -0.8}, "gap_eV": {"r²SCAN+rVV10": 2.88, "HSE06-D3(BJ)": 3.96}, "dipole_e_Å": 0.73, "other_bonds_since_the_reactants": "Al16–Cl198 and Cl196–Ti197 formed, and Al192–Cl196 parted"}, {"state": "the path's end", "is": "a minimum", "energy_eV": -1.23, "lengths_Å": {"Cl201–Al192": 2.07, "Ti197–F182": 2.07, "Ti197–Cl201": 4.25, "F182–Al45": 1.77, "F182–Al192": 4.75}, "bonded_neighbours_Å": {"Al45": "F182 1.77, F169 1.78, F173 1.80, F100 1.81, F168 1.82, F174 1.82", "F182": "Al45 1.77, Ti197 2.07", "Al192": "F194 1.76, F193 1.78, Cl201 2.07, Cl195 2.09", "Ti197": "F182 2.07, Cl199 2.15, Cl200 2.16, Cl198 2.31, Cl196 2.38", "Cl201": "Al192 2.07"}, "bader_charges_e": {"Al45": 2.66, "F182": -0.83, "Al192": 2.55, "Ti197": 2.11, "Cl201": -0.81}, "gap_eV": {"r²SCAN+rVV10": 2.86, "HSE06-D3(BJ)": 3.96}, "dipole_e_Å": 0.69, "other_bonds_since_the_reactants": "Al16–Cl198 and Cl196–Ti197 formed, and Al192–Cl196 parted"}, {"state": "the surface after the step", "is": "a minimum", "lengths_Å": {"Cl201–Al192": 2.07}, "bonded_neighbours_Å": {"Al45": "F169 1.71, F168 1.72, F173 1.75, F174 1.79, F100 1.80", "Al192": "F194 1.77, F193 1.77, Cl201 2.07, Cl195 2.08", "Cl201": "Al192 2.07"}, "bader_charges_e": {"Al45": 2.66, "Al192": 2.54, "Cl201": -0.81}, "gap_eV": {"r²SCAN+rVV10": 4.34, "HSE06-D3(BJ)": 5.24}, "band_edges_from_the_vacuum_eV": {"r²SCAN+rVV10": {"highest_filled": -7.85, "lowest_empty": -3.51}, "HSE06-D3(BJ)": {"highest_filled": -8.53, "lowest_empty": -3.29}}, "dipole_e_Å": 0.07, "other_bonds_since_the_reactants": "Al192–Cl196 parted"}, {"state": "the leaving gas", "is": "a molecule of TiCl₃F", "lengths_Å": {"Ti197–F182": 1.74}, "bonded_neighbours_Å": {"F182": "Ti197 1.74", "Ti197": "F182 1.74, Cl198 2.18, Cl199 2.18, Cl200 2.18"}, "bader_charges_e": {"F182": -0.59, "Ti197": 2.13}, "homo_lumo_gap_eV": {"r²SCAN+rVV10": 4.17, "HSE06-D3(BJ)": 5.21}}]}, "structures": {"about": "Positions in Å of the reacting groups and the atoms that hold them, with the vacuum along +z. The minima and saddles are r²SCAN+rVV10's. The slab is periodic in its plane, so two bonded atoms may be printed a cell apart.", "the path's start": "Al16 -2.91 3.89 14.71; Al44 0.67 7.31 14.72; Al45 0.60 3.82 14.75; F100 -1.15 4.14 14.41; F168 0.83 3.40 13.01; F169 0.24 2.06 15.11; F173 2.33 3.50 15.05; F174 0.94 5.55 14.39; F182 0.35 4.18 16.46; Al192 4.52 2.06 17.58; F193 3.76 0.86 16.50; F194 4.48 3.37 16.42; Cl195 6.42 1.34 18.01; Cl196 3.16 2.48 19.09; Ti197 -0.62 5.23 17.84; Cl198 -2.38 3.81 17.11; Cl199 0.94 6.85 17.11; Cl200 -1.93 6.66 18.77; Cl201 0.23 4.25 19.54", "saddle 1": "Al16 -2.92 3.88 14.72; Al44 0.63 7.39 14.52; Al45 0.50 3.90 14.70; F100 -1.20 4.25 14.34; F168 0.80 3.52 12.97; F169 0.11 2.17 14.92; F173 2.22 3.50 14.92; F174 0.93 5.65 14.42; F182 0.32 4.26 16.41; Al192 3.15 1.89 17.53; F193 3.90 0.69 16.48; F194 3.85 3.22 16.59; Cl195 4.00 1.76 19.40; Cl196 1.17 0.98 17.24; Ti197 -0.52 4.68 18.18; Cl198 -2.37 3.65 17.06; Cl199 -0.19 6.81 17.91; Cl200 -1.66 4.65 20.03; Cl201 1.38 3.87 19.02", "saddle 2": "Al16 -2.92 3.87 14.67; Al44 0.64 7.40 14.52; Al45 0.54 3.90 14.70; F100 -1.19 4.26 14.37; F168 0.86 3.60 12.97; F169 0.07 2.20 14.80; F173 2.26 3.50 15.00; F174 0.95 5.65 14.53; F182 0.32 4.13 16.44; Al192 3.45 2.12 17.59; F193 3.68 0.83 16.42; F194 4.17 3.31 16.49; Cl195 4.67 1.48 19.14; Cl196 0.90 0.91 17.07; Ti197 -0.36 3.43 18.16; Cl198 -2.38 3.35 17.06; Cl199 -0.60 5.33 19.14; Cl200 -0.86 2.02 19.72; Cl201 2.08 3.53 18.65", "saddle 3": "Al16 -2.92 3.87 14.69; Al44 0.64 7.38 14.56; Al45 0.58 3.85 14.78; F100 -1.17 4.24 14.49; F168 0.85 3.67 13.01; F169 0.08 2.16 14.75; F173 2.32 3.49 15.01; F174 0.95 5.63 14.73; F182 0.41 3.82 16.55; Al192 4.24 2.15 17.60; F193 3.70 0.89 16.49; F194 4.39 3.42 16.42; Cl195 6.06 1.55 18.38; Cl196 0.56 0.72 17.07; Ti197 -0.41 2.82 18.07; Cl198 -2.41 3.39 17.15; Cl199 -0.05 4.56 19.33; Cl200 -1.18 1.51 19.62; Cl201 2.64 2.67 18.89", "the path's end": "Al16 -2.94 3.89 14.70; Al44 0.63 7.36 14.58; Al45 0.56 3.84 14.83; F100 -1.18 4.24 14.48; F168 0.84 3.67 13.04; F169 0.09 2.12 14.77; F173 2.31 3.50 15.08; F174 0.93 5.62 14.80; F182 0.27 3.73 16.57; Al192 4.59 2.04 17.56; F193 3.78 0.86 16.49; F194 4.48 3.36 16.41; Cl195 6.50 1.28 17.91; Cl196 0.63 0.73 17.14; Ti197 -0.71 2.53 17.94; Cl198 -2.55 3.64 17.12; Cl199 0.16 3.75 19.49; Cl200 -1.86 1.20 19.19; Cl201 3.36 2.46 19.18"}, "notes_on_the_results": {"doubts": ["By intermediate 2, Al192–Cl196 parted too. The equation doesn't show that, and the energies include it.", "Another proposed path, which might be lower, came to nothing in DFT. The path has a hump, at which no saddle was found.", "In the adsorbed complex, from which the barrier counts, the gas is bonded to Al42, Al44 and F181 and not to the reacting site. In r²SCAN+rVV10 0.20 eV of that value is its move from there to the path's start.", "This path leaves the surface 0.70 eV above its lowest form, so its reaction energy, and any rise to its products, overstate what the exchange has to cost from this start once the metal atom can move."]}, "run_times": ["search for low forms with the learned potential PET-MAD and D3(BJ), 7 runs (192 to 196 atoms): 1,807 to 7,269 s each on 16 vCPUs (AMD EPYC, Intel Xeon).", "r²SCAN+rVV10 relaxation, with the learned potential PET-MAD choosing the steps, 14 runs (196 to 201 atoms): 83 to 289 s each on 16 vCPUs (AMD EPYC, Intel Xeon).", "r²SCAN+rVV10 single point, with a search for lower electronic states, 21 runs (196 to 201 atoms): 101 to 340 s each on 16 vCPUs (AMD EPYC, Intel Xeon, Intel Xeon 6975P-C).", "search for a molecule's low forms with the learned potential OrbMol-v2, 2 runs (5 atoms): 14 to 16 s each on 8 vCPUs (AMD EPYC).", "search for the step's paths with the learned potential PET-MAD and D3(BJ) (201 atoms): 11,139 s on 16 vCPUs (Intel Xeon).", "r²SCAN+rVV10 relaxation of a molecule in the DFT code, with the learned potential PET-MAD choosing the steps, 3 runs (5 atoms): 20 to 28 s each on 8 vCPUs (AMD EPYC).", "r²SCAN+rVV10 single point of a molecule in the DFT code, with a search for lower electronic states, 5 runs (5 atoms): 30 to 44 s each on 8 vCPUs (AMD EPYC).", "r²SCAN+rVV10 search for saddles and their ends in the DFT code, with the learned potential PET-MAD choosing the steps (201 atoms): 10,168 s on 16 vCPUs (AMD EPYC).", "rev-vdW-DF2 single point of a molecule in the DFT code, with a search for lower electronic states, 4 runs (5 atoms): 15 to 27 s each on 8 vCPUs (AMD EPYC).", "RPBE single point of a molecule in the DFT code, with a search for lower electronic states, 4 runs (5 atoms): 8 to 14 s each on 8 vCPUs (AMD EPYC).", "HSE06-D3(BJ) single point of a molecule in the DFT code, with a search for lower electronic states, 2 runs (5 atoms): 21 to 23 s each on 8 vCPUs (AMD EPYC).", "ωB97M-V single point of a molecule in the DFT code, with a search for lower electronic states, 2 runs (5 atoms): 53 to 58 s each on 8 vCPUs (AMD EPYC).", "rev-vdW-DF2 single point, with a search for lower electronic states, 4 runs (196 atoms): 74 to 147 s each on 16 vCPUs (AMD EPYC, Intel Xeon).", "RPBE single point, with a search for lower electronic states, 4 runs (196 atoms): 60 to 133 s each on 16 vCPUs (AMD EPYC, Intel Xeon).", "HSE06-D3(BJ) single point, with a search for lower electronic states, 2 runs (196 atoms): 20 to 22 s each on one H100.", "ωB97M-V single point, with a search for lower electronic states (196 atoms): 46 s on one H100.", "rev-vdW-DF2 single points on 6 structures in the DFT code, with a search for lower electronic states (201 atoms): 506 s on 16 vCPUs (AMD EPYC).", "RPBE single points on 6 structures in the DFT code, with a search for lower electronic states (201 atoms): 413 s on 16 vCPUs (AMD EPYC).", "HSE06-D3(BJ) single points on 6 structures in the DFT code, with a search for lower electronic states (201 atoms): 116 s on one H100.", "ωB97M-V single points on 6 structures in the DFT code, with a search for lower electronic states (201 atoms): 290 s on one H100.", "r²SCAN+rVV10 force constants by finite differences in the DFT code, 7 runs (196 to 201 atoms): 1,465 to 3,158 s each on 16 vCPUs (AMD EPYC, Intel Xeon).", "r²SCAN+rVV10 force constants by finite differences in the DFT code, 2 runs (5 atoms): 84 to 97 s each on 8 vCPUs (AMD EPYC).", "search for low forms with the learned potential PET-MAD and D3(BJ) (196 atoms): 4,768 s on 32 vCPUs (AMD EPYC).", "HSE06-D3(BJ) single point, with a search for lower electronic states (196 atoms): 17 s on one H200.", "ωB97M-V single point, with a search for lower electronic states, 2 runs (196 atoms): 51 to 52 s each on one H200.", "HSE06-D3(BJ) single point, with a search for lower electronic states (196 atoms): 584 s on 16 vCPUs (Intel Xeon).", "ωB97M-V single point, with a search for lower electronic states (196 atoms): 2,451 s on 16 vCPUs (Intel Xeon).", "r²SCAN+rVV10 relaxation of a molecule in the DFT code, with the learned potential OrbMol-v2 choosing the steps, 2 runs (5 atoms): 15 to 17 s each on 16 vCPUs (AMD EPYC).", "HSE06-D3(BJ) single point of a molecule in the DFT code, with a search for lower electronic states (5 atoms): 10 s on one H100.", "ωB97M-V single point of a molecule in the DFT code, with a search for lower electronic states, 2 runs (5 atoms): 13 to 16 s each on one H200.", "HSE06-D3(BJ) single point of a molecule in the DFT code, with a search for lower electronic states (5 atoms): 14 s on one H200."]}